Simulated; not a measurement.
{"formula": "KGdSiTe4", "space_group": "P2_1", "property": "electric field gradients and quadrupole couplings", "method": {"name": "r²SCAN+rVV10", "program": "dft", "known_error": "In our tests on 74 crystals, none a known magnet or with a U, 83 quadrupole couplings lay typically 10% from the measured ones, but small ones can be far off, and in four salts with nearly degenerate d orbitals Fe's Mössbauer splittings were mostly 1.6 to 3 times too large."}, "notes": ["The gradients are for atoms at rest. Vzz is the tensor's principal value of largest size. A coupling is the size of eQVzz/h, for the isotope's tabulated quadrupole moment Q (Stone, IAEA, INDC(NDS)-0833, 2021). A site's number counts its element's sites in the structure's order.", "Spin–orbit coupling is left out, which can move the gradients at and beside Gd and Te. In our tests it moved some heavy elements' by next to nothing, and Bi's in Bi₂Se₃ by over half.", "The gradient at Gd is less sure than the known error says: in our tests on three metals, Gd's was 0.4 to 1.6 times the measured one.", "The gradients are those of the magnetic state, whose order, uneven filling of the orbitals or slight distortion can give a site a gradient or an asymmetry that the structure's symmetry forbids. Where it makes a site's atoms differ, the largest is given. An NQR line leaves out the hyperfine field of that order, which would split it.", "The remaining notes are on the crystal's structure and ground state.", "The gap in r²SCAN+rVV10 is typically 20 to 30% too narrow, by our tests.", "With spin–orbit coupling a gap in r²SCAN+rVV10 is usually too narrow, so it needn't be nearer the real one than the gap without.", "r²SCAN+rVV10 can choose the wrong magnetic order, or give one to a crystal that really has none."], "caution": "Some of these results are doubtful; see the notes after them.", "structure": {"cell": {"a": 7.189, "b": 7.546, "c": 9.318, "beta": 107.84}, "sites": [["K", "2a", 0.2381, 0, 0.0578], ["Gd", "2a", 0.2332, 0.9982, 0.5533], ["Si", "2a", 0.2187, 0.4597, 0.3224], ["Te", "2a", 0.0124, 0.735, 0.2865], ["Te", "2a", 0.0395, 0.7222, 0.731], ["Te", "2a", 0.4185, 0.4539, 0.1473], ["Te", "2a", 0.432, 0.3945, 0.585]], "relaxed_in": "r²SCAN+rVV10", "starting_structure": "a guess, made by putting other elements into another crystal's structure, and relaxing or resizing it with learned potentials"}, "values": {"sites": {"K": {"Vzz_1e21_V_per_m2": 0.75, "asymmetry": 0.29, "Vzz_axis": "at 56° to its shortest bond (to Te)", "isotope": "39K", "quadrupole_coupling_size_MHz": 1.09, "highest_NQR_line_MHz": 0.554}, "Gd": {"Vzz_1e21_V_per_m2": -6.02, "asymmetry": 0.4, "isotope": "155Gd", "quadrupole_coupling_size_MHz": 185, "highest_NQR_line_MHz": 94.8}, "Si": {"Vzz_1e21_V_per_m2": 0.45, "asymmetry": 0.98}, "Te1": {"Vzz_1e21_V_per_m2": 42.3, "asymmetry": 0.08}, "Te2": {"Vzz_1e21_V_per_m2": 39.6, "asymmetry": 0.17}, "Te3": {"Vzz_1e21_V_per_m2": 45.8, "asymmetry": 0.24}, "Te4": {"Vzz_1e21_V_per_m2": 40.6, "asymmetry": 0.27}}}, "ground_state": {"method": "r²SCAN+rVV10", "program": "dft", "energy_above_hull_meV_per_atom": 10, "magnetic_order": "ferromagnetic", "kind_of_order_is_decided_in_this_method": false}, "notes_on_the_results": {"notes": ["Where the asymmetry is near 1, Vzz's sign and axis say little.", "The remaining notes are on the crystal's structure and ground state.", "The magnetic order is undecided, since the lowest states are too close to rank with confidence.", "The gap depends on the order: in r²SCAN+rVV10 and on the same k-points, another state, with opposed spins and no net moment, has a gap that is 0.10 eV wider."]}, "run_times": {"this_property": ["r²SCAN+rVV10 single point with electric field gradients (14 atoms, 96 k-points, spin-polarised): 81 s on 16 vCPUs (AMD EPYC)."]}}